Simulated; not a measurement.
{"formula": "AuTiS2", "space_group": "R-3m", "property": "orbital make-up of the electronic states", "method": {"name": "r²SCAN, with Löwdin's projections of the states", "program": "our DFT code", "known_error": "In our tests on 61 crystals, our DFT code and VASP agreed within 0.05 eV on a centre and 1 point on a share nine times in ten, but another choice of orbitals often changes a share by 10 to 60% of itself, and typically moves a centre by 0.1 eV, or by 0.3 for an early metal's d and 0.7 for a metal's p."}, "notes": ["Our DFT code projects the states on free atoms' orbitals, made orthogonal by Löwdin's method, and our own script averages over energy, so counts and shares are approximate.", "A shell's centre is the mean energy of the middle 80% of its filled states, over all its element's atoms, and its marks are the means around their 10% and 90% points. Its count includes its share of the bonds, so a formally empty shell has one too.", "Energies are from the Fermi level, and states are counted down to −12 eV, or −17 for Ti 3d and S 3p. A shell may have gaps between its marks, so its centre is a mean and needn't be a level. Weight in a distant band can pull a mark far out, and the centre too.", "Densities of states are of both spins, and are converged to about 5%, except beside narrow peaks and in dips. Those at the Fermi level are averaged over about 0.1 eV, so beside a steep edge they take in its tail.", "The rest of the states lies in shells that aren't named, such as most elements' outer s, or in no orbital, as between the atoms. Most metals' empty p shells aren't projected on, so their neighbours' counts and shares take in part of that weight.", "These states are calculated without spin–orbit coupling, which would split Au 5d."], "structure": {"cell": {"a": 3.403, "c": 22.563}, "sites": [["Au", "3a", 0, 0, 0], ["Ti", "3b", 0, 0, 0.5], ["S", "6c", 0, 0, 0.1031]], "relaxed_in": "r²SCAN", "starting_structure": "a calculated one from the Alexandria database"}, "values": {"filled_shells": {"Au 5d": {"electrons_per_atom": 9.6, "centre_eV": -3.88, "lower_mark_eV": -5.8, "upper_mark_eV": -2.4}, "Ti 3d": {"electrons_per_atom": 2.8, "centre_eV": -3.11, "lower_mark_eV": null, "upper_mark_eV": -0.2}, "S 3p": {"electrons_per_atom": 4.6, "centre_eV": -4.33, "lower_mark_eV": -6.7, "upper_mark_eV": -2.1}}, "states_at_the_fermi_level_per_eV_per_atom": 0.4, "mean_states_per_eV_per_atom_in_ranges_from_the_fermi_level": {"−1.5 to 0 eV": 0.21, "−0.3 to 0 eV": 0.43, "0 to 0.3 eV": 0.41, "0 to 1.5 eV": 0.61}, "shares_at_the_fermi_level_percent": {"Ti 3d": 72, "S 3p": 11, "Au 5d": 2, "the rest": 15}, "states_at_the_fermi_level_per_eV_per_atom_of_its_element": {"Au 5d": 0.037, "Ti 3d": 1.17, "S 3p": 0.09}}, "ground_state": {"method": "r²SCAN", "program": "our DFT code", "energy_above_hull_meV_per_atom": 61, "magnetic_order": "none"}, "notes_on_the_results": {"notes": ["Part of Ti 3d lies far down, among the s bands, which pull its lower mark down to −8.3 eV, so that isn't given as a value.", "Within 1.5 eV of the Fermi level the density of states, per eV and atom and averaged over about 0.1 eV, is highest (1.00) at +1.45 eV. Within 1.5 eV of the Fermi level it is lowest (0.067) at −0.95 eV."]}, "run_times": {"this_property": ["Our DFT code, r²SCAN single point with density of states (4 atoms, 12×12×12 k-mesh, 22×22×22 k-mesh for the density of states): 12 s on 16 vCPUs (AMD EPYC)."]}}